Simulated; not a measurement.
{"what": "Modifying a surface, as before an etch: added HCl, on bare Ge(100), with buckled dimers (p(2×2))", "coverage": "2 HCl molecules in the cell, which is 1.6 per nm², or 1/4 for each (1×1) cell of the unreconstructed face", "series": "The coverage changes, through 1, 2, 4, 6 and 8 in the cell.", "method": "Plane-wave PAW DFT in our DFT code, with a smooth cutoff centred on 570 eV, a Γ-centred 3×3 mesh, a dipole correction, and Gaussian smearing of 0.02 eV, extrapolated to zero. Slabs and gases were relaxed in r²SCAN+rVV10. RPBE, rev-vdW-DF2 and HSE06 are single points on the r²SCAN+rVV10 structures and lattice, and of those only rev-vdW-DF2 has dispersion. The cell keeps the untreated lattice, so a modified layer can be strained. Energies have no zero-point, thermal or spin–orbit terms, and none is a barrier. Each slab's energy had a search for lower electronic states, spin-polarised ones included (a lighter one in HSE06). Each gas is the lowest of a few shapes, in each functional's own lowest spin, which needn't be the measured ground state.", "starting_surface": "Ge₅₆H₁₆, over 128.0 Å². The slab was cut from the bulk crystal, with 7 atomic layers and an H-capped back. The lowest 2 layers and their H are held. The p(2×2) buckling stands in for the real face's closely related c(4×2).", "search": "Basin hopping with short anneals, on the learned potentials PET-MAD-XS and PET-MAD-S (1.6), which have no spin, tried 5,308 structures, with the added atoms on the surface, in its bonds and beneath it. The lowest structures on like materials and with other added elements were also tried here, first on a learned potential. The surface's own atoms could move, but none was added or lost. A structure didn't count if a molecule had come off (but for a hydride that hydrogen bonds hold), if two like added atoms had bonded, if one lay among the held atoms, or if it stood over 6 Å above the starting top. DFT calculated 17 of them and relaxed 13, with PET-MAD-S choosing the optimiser's steps. The lowest in this cell needn't be the real surface's form, nor one that it can reach.", "known_errors": "This kind's check against measurements passed for structures, and missed for energies and levels. In r²SCAN+rVV10, 25 bond lengths of adatoms on metals, Si and Ge were off by a mean 1.3% (0.03 Å), and the commonest site was right in all 30 layers, though for I on Ni(100) the lowest structure was a rebuilt one, and not the measured overlayer. It overbound H, O, Cl and I on metals by a mean 12% of the bond to the free atom (0.41 eV in 14 cases, against a mark of 8%), and by 28% in the four with a halogen. On those 14, rev-vdW-DF2 erred by 12% and RPBE by 5%. They take the lowest calculated coverage, which can be below the measured one. In r²SCAN+rVV10, eight changes of a work function, ionisation energy or electron affinity were off by a mean 38% (0.51 eV, against a mark of 25%), and 11 of 12 measured signs were right. The largest error was 87% (2.6 eV), for O on diamond, where the search found a rebuilt layer that the real surface needn't have. No binding energy was checked on a semiconductor. Against nine measured enthalpies of reactions among main-group gases, the bare electronic energies were off by a mean 2% (0.16 eV) in r²SCAN+rVV10, 8% in RPBE, 5% in rev-vdW-DF2 and 2% in HSE06. Against four of tungsten's fluorides, which also lack spin–orbit coupling, r²SCAN+rVV10 overbound by a mean 7% (0.9 eV). Removal energies haven't been checked against measurements, and aren't etch rates. They can jump by several eV between coverages, with how well the hole heals. Of about 1,600 whose remaining atoms another calculation also reached, a fifth were over 10% lower with the rest in its lowest known form. RPBE's removal energies can be far below the others'. In one test each on Si, TiN and HfO₂, relaxing the slabs in RPBE at its own volume raised them by 1, 5 and 19% (up to 0.65 eV), which closed under a fifth of that difference. A second search, twice as hard and from another seed, ended over 0.05 eV a cell above or below the first in 3 of 78 plain overlayers, and in 33 of 76 rebuilt layers. Those 33 differed by a median 3% of the mean reaction energy (0.04 eV), and four by over 10%. On the same structures and one k-point, VASP differed from our DFT code by a mean 0.7% in both 173 reaction energies (0.01 eV) and 100 removal energies (0.03 eV).", "lowest_structure_in_r²SCAN+rVV10": "The added atoms lie on the surface, and break none of its back bonds. Still whole: 0 of the 2 HCl.", "reaction_energies_eV (negative is downhill)": [{"reaction": "HCl(g) → HCl(surface, split or whole)", "mean_from_the_starting_surface": {"r²SCAN+rVV10": -1.97, "RPBE": -1.3, "rev-vdW-DF2": -1.59, "HSE06": -1.77}, "methods_on_its_sign": "they agree", "mean_from_1_to_2_in_the_cell": {"r²SCAN+rVV10": -1.98, "RPBE": -1.28, "rev-vdW-DF2": -1.57, "HSE06": -1.78}}], "taking_off_an_atom": {"about": "The energy to take one atom of the surface into the gas, alone or with ligands from within 5 Å. PET-MAD-S ranked up to 12 unlike atoms that have enough within that reach, mostly with only their own and the nearest others, and DFT relaxed what the easiest of those left behind. That had no further search, so each value is an upper bound on its reaction's energy in this cell. A lone atom was taken from a modified site. Bonds and moves are net changes, since a like atom can drop into the hole. Only these products were tried.", "from_this_surface": [{"leaves_as": "GeCl(g)", "its_unpaired_electrons_in_r²SCAN+rVV10": 1, "energy_eV": {"r²SCAN+rVV10": 4.64, "RPBE": 3.34, "rev-vdW-DF2": 3.89, "HSE06": 4.36}, "methods_on_the_sign": "they agree", "bonds_cut": {"Ge–Ge": 3, "Ge–Cl": 1}, "its_ligands": "It had none of its 1 ligand, and took 1 from other atoms.", "atoms_tried": 5, "largest_move_of_the_rest_Å": 0.64, "doubts": ["Some of these results are doubtful; see the notes after them."], "notes_on_the_results": {"doubts": ["It has little or no gap in r²SCAN+rVV10, and the mesh was chosen for a slab with one.", "In HSE06 the program warned of: unconfirmed state."]}}, {"leaves_as": "GeCl₂(g)", "its_unpaired_electrons_in_r²SCAN+rVV10": 0, "energy_eV": {"r²SCAN+rVV10": 3.96, "RPBE": 2.45, "rev-vdW-DF2": 3.07, "HSE06": 3.57}, "methods_on_the_sign": "they agree", "bonds_cut": {"Ge–Ge": 3, "Ge–H": 1, "Ge–Cl": 2}, "net_bonds_gained_by_the_rest": {"Ge–H": 1}, "its_ligands": "It had none of its 2 ligands, and took 2 from other atoms.", "atoms_tried": 1, "largest_move_of_the_rest_Å": 2.05, "with_the_rest_in_its_lowest_known_form": {"about": "Another calculation reached a lower structure of the remaining atoms, by taking GeH₂ off the surface with added H (4 in the cell), in another structure of that surface. Getting there from this one may take several hops, which weren't calculated.", "energy_eV": {"r²SCAN+rVV10": 3.84, "RPBE": 2.37, "rev-vdW-DF2": 2.97, "HSE06": 3.48}}}], "from_the_starting_surface": [{"leaves_as": "Ge(g)", "its_unpaired_electrons_in_r²SCAN+rVV10": 2, "energy_eV": {"r²SCAN+rVV10": 5.17, "RPBE": 4.04, "rev-vdW-DF2": 4.58, "HSE06": 4.93}, "methods_on_the_sign": "they agree", "bonds_cut": {"Ge–Ge": 3}, "atoms_tried": 4, "largest_move_of_the_rest_Å": 0.74}]}, "the_modified_layer": {"about": "All in r²SCAN+rVV10, as means over each group. For the surface's own atoms, two numbers are the values before and after the modification. Bonds are judged by distance. A back bond joins two of the starting surface's atoms, other than H and terminal groups, and counts as broken once it's 25% longer or another atom has gone into it. ICOHP (more negative for a stronger covalent bond, and not a bond energy) and the bond order ICOBI come from our DFT code's own, still provisional projection, and compare only between bonds of the same elements. Bader's charges are left out where their basins are in doubt. Löwdin's depend on the projection, and show only trends.", "added_atoms": [{"atoms": "2 Cl, bonded to 1 Ge", "height_over_those_Å": 2.03, "Bader_charge_e": -0.56, "Löwdin_charge_e": -0.26, "Cl–Ge": {"length_Å": 2.185, "ICOHP_eV": -6.11, "ICOBI": 0.86}}, {"atoms": "2 H, bonded to 1 Ge", "height_over_those_Å": 1.47, "Bader_charge_e": -0.28, "Löwdin_charge_e": 0.0, "H–Ge": {"length_Å": 1.534, "ICOHP_eV": -6.08, "ICOBI": 0.93}}], "lowest_and_highest_added_atom_over_the_starting_top_Å": [1.05, 1.56], "mean_distance_to_the_nearest_like_added_atom_Å": {"H": 5.3, "Cl": 5.63}, "the_surface's_atoms": [{"atoms": "2 Ge, bonded to 1 Cl of the added atoms", "rise_Å": -0.46, "Bader_charge_e": [0.1, 0.48], "change_of_Löwdin_charge_e": 0.41, "back_bonds_an_atom": {"before": 3.0, "kept": 3.0}, "kept_back_bonds": {"to": "Ge", "length_Å": [2.528, 2.473], "ICOHP_eV": [-4.59, -5.0], "ICOBI": [0.875, 0.852]}}, {"atoms": "2 Ge, bonded to 1 H of the added atoms", "rise_Å": 0.42, "Bader_charge_e": [0.03, 0.32], "change_of_Löwdin_charge_e": -0.1, "back_bonds_an_atom": {"before": 3.0, "kept": 3.0}, "kept_back_bonds": {"to": "Ge", "length_Å": [2.471, 2.468], "ICOHP_eV": [-5.13, -5.03], "ICOBI": [0.932, 0.879]}}], "broken_back_bonds_in_the_cell": 0}, "levels_eV": {"about": "The edges are the highest filled and lowest empty levels on the mesh, from the vacuum over the top face. The whole slab's are often states of its untreated back. They are a thin slab's, which may be surface states, and aren't the bulk's ionisation energy or electron affinity.", "edges": {"r²SCAN+rVV10": {"before": {"whole_slab": [-4.97, -4.65]}, "after": {"whole_slab": [-5.53, -4.79]}}, "HSE06": {"before": {"whole_slab": [-5.07, -4.41]}, "after": {"whole_slab": [-5.69, -4.59]}}}, "rise_of_the_vacuum_level_over_the_held_atoms'_potential": {"r²SCAN+rVV10": 0.5, "RPBE": 0.55, "rev-vdW-DF2": 0.55, "HSE06": 0.56}}, "other_structures": {"others_that_r²SCAN+rVV10_relaxed_to_within_0.01_to_0.2_eV_a_cell": 0}, "structure": {"about": "Relaxed in r²SCAN+rVV10, in Cartesian Å, and without its 48 deepest atoms.", "cell": [[11.313, 0.0, 0.0], [0.0, 11.313, 0.0], [0.0, 0.0, 29.0]], "added": ["Cl 2.82 2.83 13.24", "Cl 8.50 2.82 13.24", "H 5.82 5.47 12.73", "H 5.50 0.19 12.73"], "others": ["Ge 2.44 8.91 11.69", "Ge 8.87 8.05 11.69", "Ge 6.17 5.19 11.26", "Ge 5.14 0.47 11.26", "Ge 3.40 2.27 11.21", "Ge 7.91 3.39 11.21", "Ge 0.69 10.53 10.89", "Ge 10.62 6.44 10.89", "Ge 9.85 9.73 10.09", "Ge 1.47 7.24 10.09", "Ge 7.22 7.06 10.06", "Ge 4.09 9.91 10.06", "Ge 1.47 1.35 10.00", "Ge 9.84 4.31 10.00", "Ge 4.33 4.19 9.99", "Ge 6.98 1.47 9.99", "Ge 5.66 8.48 8.76", "Ge 2.82 5.67 8.72", "Ge 8.49 11.30 8.72", "Ge 0.00 2.83 8.67", "Ge 0.00 8.49 8.49", "Ge 8.46 5.68 8.46", "Ge 2.86 11.29 8.46", "Ge 5.66 2.83 8.44"]}, "run_times": ["r²SCAN+rVV10 relaxation of the starting surface in our DFT code, with other functionals' single points (72 atoms): 644 s on 16 vCPUs (AMD EPYC).", "r²SCAN+rVV10 relaxations of a gas in our DFT code, with other functionals' single points, 4 runs (1 to 3 atoms): 291 to 471 s each on 8 vCPUs (AMD EPYC).", "r²SCAN+rVV10 relaxations with the treatment undone, in our DFT code (72 atoms): 435 s on 16 vCPUs (Intel Xeon 6975P-C).", "r²SCAN+rVV10 relaxations of the surfaces that products leave behind, in our DFT code, with other functionals' single points, 3 runs (71 to 74 atoms): 2,861 to 3,962 s each on 16 vCPUs (AMD EPYC, Intel Xeon).", "HSE06 single points in our DFT code, from r²SCAN+rVV10's states (71 atoms): 132 s on one H200.", "basin hopping on the learned potentials PET-MAD-XS and PET-MAD-S (1.6), 2 runs (76 atoms): 612 to 658 s each on 16 vCPUs (AMD EPYC).", "r²SCAN+rVV10 relaxations of a coverage's candidates in our DFT code, with other functionals' single points, 2 runs (76 atoms): 729 to 4,531 s each on 16 vCPUs (AMD EPYC).", "relaxations with a learned potential, and not DFT, 2 runs (76 atoms): 1 s each on one shared H100.", "HSE06 single points in our DFT code, from r²SCAN+rVV10's states, 2 runs (74 to 76 atoms): 73 to 124 s each on one H100."]}